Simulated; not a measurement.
{"material": "amorphous La₇₄Al₂₀Zr₆ oxide", "nominal_atomic_percent": {"Al": 7.91, "La": 29.25, "O": 60.47, "Zr": 2.37}, "how_its_cells_were_made": "The learned potential PET-MAD-S 1.6 cooled 6 melts of about 101 atoms (starting temperature 3700 to 4200 K) at 81 to 92 K/ps, with its pressure corrected to DFT's, to 45% of their starting temperature, and then to 300 K in a few ps. VASP, in r²SCAN+rVV10 without spin, then relaxed each glass's atoms and volume at 0 K. Springs kept the hot anions from pairing. So fast a quench leaves more disorder than a real glass has, and the composition may really crystallise or unmix.", "cells": 6, "density": {"method": "The volume that VASP's r²SCAN+rVV10 gave after the learned potential's quench.", "known_error": "It was 4% from the measured density (root mean square) in 45 oxide glasses and dense films.", "g_per_cm3": 5.82}, "thermal_conductivity": {"method": "Calculated by the harmonic theory of Allen and Feldman, in r²SCAN+rVV10 without spin, by our plane-wave PAW DFT code. That relaxed each cell's atoms again at its volume, to 0.003 eV/Å, and found its force constants by perturbation theory, at 500 eV and Γ. They were interpolated to 4×4×4 wavevectors, with the long-ranged forces of the Born charges. A mode's diffusivity sums its couplings to the others by the heat flux, and we gave that sum's delta function a Gaussian's standard deviation of 0.86 to 0.9 meV, which is four spacings of the lower half of the modes. The modes have Bose–Einstein statistics, and the structure is frozen at every temperature. Anharmonicity, the long free paths of sound waves, any electrons' heat and a film's interfaces are left out.", "known_error": "It usually reads low, and it failed its check on films. For about 55 bulk oxide glasses at room temperature, it gave a median 0.8 of the measured value, and 0.65 to 1.1 for eight in ten. About a quarter of those were measured as diffusivities, which we multiplied by our own heat capacities. For 19 oxide and nitride films the median was 0.8 too, but that range was 0.5 to 1.6, and it predicted the changes between one laboratory's films no better than assuming none. In–Zn and In–Ga–Zn oxides read 0.45 to 0.75, and no oxide of Hf or Zr could be checked. Other temperatures are nearly unchecked, and the cold values can be much lower still, as Si₃N₄'s was at 100 K.", "numerical_tests": "In tests on three to fourteen oxide cells each, other k-points, a higher cutoff or HSE06 moved the value at 300 K by under 2%. Twice the atoms moved Al₂O₃'s by 2%, and SiO₂'s by −1 ± 8%. VASP's force constants, with our own sum, agreed within 3% in two cells.", "cautions": ["Some of these results are doubtful; see the notes after them."], "at_300_k_w_per_m_k": 0.742, "its_standard_error_over_the_cells": 0.01, "by_cell_at_300_k_w_per_m_k": {"1": 0.724, "2": 0.707, "3": 0.763, "4": 0.736, "5": 0.765, "6": 0.758}, "thermal_diffusivity_at_300_k_mm2_per_s": 0.344, "by_temperature_w_per_m_k": {"100 K": 0.424, "150 K": 0.56, "200 K": 0.648, "250 K": 0.704, "300 K": 0.742, "400 K": 0.786, "500 K": 0.81, "600 K": 0.824}, "notes_on_the_results": {"cautions": ["In cell 5, some interpolated modes away from Γ are imaginary, and are left out."]}}, "minimum_thermal_conductivity": {"method": "Cahill and Pohl's formula, for comparison, with the speeds of sound from Voigt's averages of VASP's r²SCAN+rVV10 elastic constants. For those a learned potential proposed how the ions follow a strain.", "known_error": "For about 75 oxides and nitrides, the value at 300 K was a median 1.0 times the measured one, and 0.7 to 1.6 for eight in ten. Such cells' Young's moduli average about a fifth under the measured ones, so the speeds are probably a tenth low.", "longitudinal_and_transverse_speeds_km_per_s": [4.72, 2.33], "at_300_k_w_per_m_k": 0.77, "at_high_temperature_w_per_m_k": 0.84}, "thermodynamics": {"method": "Our harmonic sums over the same r²SCAN+rVV10 modes of our DFT code, at constant volume.", "known_error": "They weren't checked against measurements. They leave out anharmonicity, expansion, the glass transition and the configurational entropy.", "heat_capacity_j_per_g_k": {"100 K": 0.181, "150 K": 0.256, "200 K": 0.308, "250 K": 0.345, "300 K": 0.37, "400 K": 0.401, "500 K": 0.419, "600 K": 0.429}, "vibrational_entropy_at_300_k_j_per_k_and_mole_of_atoms": 24.0, "zero_point_energy_mev_per_atom": 57.3}, "vibrations": {"method": "Our sums over the same harmonic r²SCAN+rVV10 modes and Allen–Feldman diffusivities of our DFT code, with the cells pooled. A participation ratio is 1 where all atoms share a mode's energy equally.", "known_error": "They weren't checked against measurements. In four cells of various glasses, VASP's wavenumbers agreed within about 5 cm⁻¹ (root mean square). So small a cell describes the lowest band poorly, and overstates a localised mode's participation ratio.", "columns": ["per cent of the modes", "their mean diffusivity in mm²/s", "per cent of the conductivity at 300 K", "their mean participation ratio at Γ", "per cent of the infrared intensity at Γ, by the Born charges of every cell"], "by_wavenumber_per_cm": {"0 to 50": [2.8, 0.745, 7.6, 0.2, 0.4], "50 to 100": [10.9, 0.481, 18.5, 0.25, 1.7], "100 to 150": [12.0, 0.409, 17.1, 0.31, 5.2], "150 to 200": [10.8, 0.322, 11.7, 0.4, 12.3], "200 to 250": [9.8, 0.264, 8.4, 0.41, 15.3], "250 to 300": [9.6, 0.292, 8.7, 0.36, 15.5], "300 to 350": [9.0, 0.317, 8.4, 0.36, 13.1], "350 to 400": [7.5, 0.327, 6.8, 0.35, 8.8], "400 to 450": [5.6, 0.299, 4.3, 0.36, 5.1], "450 to 500": [4.6, 0.316, 3.4, 0.35, 2.6], "500 to 550": [4.5, 0.274, 2.7, 0.28, 2.6], "550 to 600": [2.1, 0.195, 0.8, 0.19, 1.8], "600 to 650": [1.4, 0.074, 0.2, 0.09, 1.6], "650 to 700": [2.4, 0.092, 0.4, 0.09, 3.3], "700 to 750": [3.0, 0.103, 0.4, 0.1, 4.0], "750 to 800": [2.3, 0.116, 0.3, 0.09, 4.2], "800 to 850": [1.4, 0.083, 0.1, 0.05, 2.1], "850 to 900": [0.2, 0.02, 0.0, 0.02, 0.4], "900 to 950": [0.1, 0.012, 0.0, 0.02, 0.1]}}, "dielectric_response": {"method": "Perturbation theory in r²SCAN+rVV10 by our DFT code, on a shifted 2×2×2 mesh, with the ions' part from the harmonic modes at Γ. One soft mode can dominate that part in a cell, so these are medians over every cell.", "known_error": "These weren't themselves checked against measurements. In 356 oxide cells both constants were a median 2% above those of a method in VASP, whose static constant erred by about 25% against measured oxides. That one was 1.6 to 1.8 times too high for five of nine films with much La or Zr, and only 0.4 to 0.6 of the four highest measured constants, those of Nb₂O₅, SrTa₂O₆, LaLuO₃ and a bismuth borate.", "electronic_dielectric_constant": 4.07, "static_dielectric_constant": 24.6, "mean_born_charges_e": {"Al": 2.63, "La": 4.06, "O": -2.49, "Zr": 4.8}}, "run_times": ["r²SCAN+rVV10 relaxation, perturbation theory with a field and Allen–Feldman sums in our DFT code, 6 runs (99 to 104 atoms): 620 to 841 s each on 16 vCPUs (AMD EPYC)."]}